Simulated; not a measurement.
{"material": "Fm-3m Ca(100) on Fd-3m LaMg₂(100)", "family": "joints between two conductors", "design": {"substrate": "LaMg2", "film": "Ca", "fit": 1}, "method": "One abrupt interface between two stoichiometric slabs in vacuum, at 0 K, with the film strained to the substrate. Indices are on the axes of each space group's standard setting. Each crystal was relaxed beforehand in r²SCAN+rVV10 in VASP. The learned potential PET-MAD ranked its faces and endings, and with D3 chose the arrangement, and but for magnetic metals and some other magnets set the film's thinning and inner displacements and each slab's far face, which DFT holds as they are. r²SCAN+rVV10 in our DFT code (PAW, 480 eV, dipole correction) relaxed up to 6 Å on each side of the interface, and the same atoms of each slab alone, for up to three pairs of endings. The values are those of the pair with the highest work of separation less the cost of its two cuts, which is the potential's less what the bare slabs gain in DFT.", "check_against_measurements": {"summary": "The works were compared with published values for 30 pairs. The 6 pairs of solid elements, whose values rest on estimated surface energies, were 0.27 J/m² off (root mean square), but the 24 of a metal on a carbide, nitride or boride, mostly measured as liquid drops and then raised by 28% (the median by which the solid metals' calculated surface energies exceed their liquids' measured surface tensions), were 1.3 J/m² too high on average, and their differences hardly beat predicting none (1.15 against 1.26 J/m²). The work functions of 41 faces, nearly all of elements, were 0.31 eV off, and 0.11 eV too low on average. Works between other compounds, and the distance, are unchecked. About a fifth of the library was added after this comparison: most of its magnets, ordered alloys and semimetals, every crystal of over 24 atoms, and those with Pr, Nd or a noble gas.", "properties": {"work of separation": {"bar": "missed, with an error in a change of 1.18 J/m², against a bar of 0.45 and 1.44 for predicting no change", "least_change_taken_as_resolved": "1.45 J/m²"}, "contact potential": {"bar": "missed, with an error in a change of 0.41 eV, against a bar of 0.30 and 0.82 for predicting no change", "least_change_taken_as_resolved": "0.45 eV"}}}, "warnings": ["Nothing tests how far the two crystals would react in time, or whether this interface could be grown. Other faces, endings or oxygen contents can give very different values."], "caution": "Some of these results are doubtful; see the notes after them.", "substrate": {"formula": "LaMg2", "space_group": "Fd-3m", "lattice_lengths_A": [8.759, 8.759, 8.759], "face": "(100)", "cells_in_the_ending": 1, "outer_planes_before_relaxing": "Mg, La at 1.1 Å, Mg₂ at 2.2 Å (the cut goes through a plane of Mg₂, and leaves it partly filled, with Mg)", "on_the_relaxed_bare_face": "each element's outermost atom lies at a depth of 0.0 Å for Mg and 1.0 Å for La", "bare_work_function_eV": 3.32}, "film": {"formula": "Ca", "space_group": "Fm-3m", "lattice_lengths_A": [5.555, 5.555, 5.555], "face": "(100)", "cells_in_the_ending": 1, "outer_planes_before_relaxing": "Ca, Ca at 2.8 Å", "note": "The lattice lengths are the unstrained crystal's, and the bare levels the strained film's.", "bare_work_function_eV": 2.85}, "fit": "5 cells of Ca(100) on 2 of LaMg₂(100), with [031] along [001], in 76.7 Å² and 61 atoms; the film is strained by −0.3% and −0.3% in the plane and +0.3% along its normal", "values": {"work_of_separation_J_per_m2": 1.22, "shortest_distance_across_A": 3.1, "contact_potential_eV": -0.47}, "standard_errors": {}, "definitions": {"work_of_separation_J_per_m2": "The energy to part the interface into two relaxed slabs, with the film still strained.", "shortest_distance_across_A": "The shortest distance between an atom of the substrate and one of the film.", "contact_potential_eV": "The film's work function less the substrate's, on the bare faces that join."}, "search": ["the learned potential PET-MAD, with D3's dispersion, relaxed 30 placings of 3 pairs of endings, and has a work of separation of 1.32 J/m² for this one", "LaMg₂ ends, before relaxing and in one cell of its face, in Mg, La at 1.1 Å, Mg₂ at 2.2 Å (the cut goes through a plane of Mg₂, and leaves it partly filled, with Mg)"], "other_endings": ["in the same DFT with LaMg₂ ending in La, Mg₂ at 1.1 Å, La at 2.2 Å, which ranks 0.06 J/m² behind: contact potential −0.10 eV and work of separation 1.07 J/m², with a bare work function of 2.95 eV for LaMg₂ and Ca–La nearest across (its joined cell's furthest atom, of La, moved 0.69 Å)", "in the same DFT with LaMg₂ ending in Mg₂, La at 1.1 Å, Mg₂ at 2.2 Å, which ranks 0.09 J/m² behind: contact potential −0.68 eV and work of separation 1.06 J/m², with a bare work function of 3.53 eV for LaMg₂ and Ca–Mg nearest across (its joined cell's furthest atom, of Ca, moved 1.32 Å; less sure, for a rearranged joined cell)"], "bonding": "shortest distance across 3.10 Å (Ca–Mg, the film's atom first); contacts within 1.17 times their covalent radii and 0.7 Å of both atoms' shortest: Ca–Mg 13.0 per nm² at 3.10–3.66 Å, Ca–La 3.9 per nm² at 3.35–3.72 Å", "structure": {"cell_A": [[6.193, 6.193, 0.0], [-6.193, 6.193, 0.0], [0.0, 0.0, 38.4]], "symbols": "Mg La Mg Mg La Mg Mg La Mg Mg La Mg Mg La Mg Mg La Mg Mg La Mg Mg La Mg Mg La Mg Mg La Mg Mg La Mg Mg La Mg Ca Ca Ca Ca Ca Ca Ca Ca Ca Ca Ca Ca Ca Ca Ca Ca Ca Ca Ca Ca Ca Ca Ca Ca Ca", "substrate_atoms": 36, "positions_from_the_learned_potential_A": [[-1.23, 6.19, 6.74], [0.02, 3.09, 7.76], [-3.08, 7.73, 8.67], [3.11, 4.65, 8.67], [6.16, 6.2, 9.73], [1.56, 3.1, 10.86], [-1.55, 9.29, 10.87], [-3.1, 6.19, 11.98], [0.0, 4.65, 13.02], [-0.0, 1.55, 13.02], [3.1, 3.11, 14.15], [-1.55, 6.21, 15.16], [-4.6, 6.22, 15.11], [0.05, 3.04, 16.44], [-3.05, 7.78, 17.51], [3.13, 4.68, 17.58], [0.04, 0.19, 18.01], [1.47, 9.61, 19.39], [4.96, 6.19, 6.74], [0.02, 9.28, 7.76], [3.11, 7.73, 8.67], [-3.08, 4.65, 8.67], [-0.03, 6.2, 9.73], [1.56, 9.29, 10.86], [-1.55, 3.1, 10.87], [3.09, 6.19, 11.98], [0.0, 10.84, 13.02], [0.0, 7.74, 13.02], [-3.1, 3.11, 14.06], [4.61, 6.19, 15.14], [1.56, 6.16, 15.17], [-0.04, 9.29, 16.37], [3.02, 7.78, 17.29], [-3.05, 4.64, 17.26], [-0.03, 6.2, 18.2], [-1.58, 2.88, 19.47], [6.09, 6.19, 31.66], [1.14, 9.91, 28.96], [6.09, 6.2, 26.19], [1.22, 9.77, 23.3], [6.03, 6.17, 21.28], [-2.58, 4.95, 31.66], [-1.34, 2.48, 28.96], [-2.58, 4.96, 26.19], [-1.39, 2.64, 23.29], [-2.77, 5.68, 20.6], [-1.34, 8.67, 31.66], [-0.1, 6.19, 28.96], [-1.34, 8.67, 26.19], [-0.11, 6.2, 23.29], [-1.4, 9.05, 20.4], [2.38, 7.43, 31.66], [3.61, 4.96, 28.96], [2.38, 7.43, 26.19], [3.56, 4.88, 23.61], [2.52, 6.82, 20.65], [1.14, 3.71, 31.66], [-3.82, 7.43, 28.96], [1.14, 3.72, 26.19], [-3.79, 7.5, 23.6], [1.35, 3.31, 20.38]], "relaxed_positions_A": [[-1.23, 6.19, 6.74], [0.02, 3.09, 7.76], [-3.08, 7.73, 8.67], [3.11, 4.65, 8.67], [6.16, 6.2, 9.73], [1.56, 3.1, 10.86], [-1.55, 9.29, 10.87], [-3.1, 6.19, 11.98], [0.0, 4.65, 13.02], [0.0, 1.55, 13.02], [3.09, 3.13, 14.13], [-1.56, 6.22, 15.19], [-4.63, 6.23, 15.16], [0.02, 3.09, 16.43], [-3.06, 7.79, 17.55], [3.11, 4.66, 17.63], [0.04, 0.12, 18.13], [1.47, 9.58, 19.48], [4.96, 6.19, 6.74], [0.02, 9.28, 7.76], [3.11, 7.73, 8.67], [-3.08, 4.65, 8.67], [-0.03, 6.2, 9.73], [1.56, 9.29, 10.86], [-1.55, 3.1, 10.87], [3.09, 6.19, 11.98], [0.0, 10.84, 13.02], [0.0, 7.74, 13.02], [-3.13, 3.13, 14.02], [4.63, 6.19, 15.18], [1.55, 6.18, 15.2], [-0.01, 9.27, 16.4], [3.03, 7.76, 17.32], [-3.05, 4.65, 17.31], [-0.02, 6.21, 18.25], [-1.58, 2.87, 19.51], [6.1, 6.19, 31.73], [1.14, 9.91, 29.03], [6.1, 6.19, 26.26], [1.23, 9.74, 23.4], [6.07, 6.18, 21.47], [-2.57, 4.95, 31.73], [-1.34, 2.48, 29.03], [-2.57, 4.96, 26.26], [-1.39, 2.67, 23.39], [-2.76, 5.65, 20.71], [-1.33, 8.67, 31.73], [-0.1, 6.19, 29.03], [-1.33, 8.67, 26.26], [-0.1, 6.2, 23.39], [-1.42, 9.08, 20.5], [2.38, 7.43, 31.73], [3.62, 4.95, 29.03], [2.38, 7.43, 26.26], [3.56, 4.88, 23.71], [2.57, 6.81, 20.74], [1.14, 3.71, 31.73], [-3.81, 7.43, 29.03], [1.14, 3.72, 26.26], [-3.76, 7.5, 23.71], [1.32, 3.31, 20.52]], "largest_force_eV_per_A": 0.053}, "notes_on_the_results": {"warnings": ["The joined cell has rearranged, moving an atom of Mg in LaMg₂ by 3.0 Å, and another search could end elsewhere.", "Alone, the slab of LaMg₂ has rearranged, moving an atom of Mg by 3.0 Å, much as in the joined cell. Its bare levels are that slab's, and the work is measured against it."]}, "run_times": ["structure search with the learned potential PET-MAD and D3 (61 atoms): 147 s on 16 vCPUs (AMD EPYC).", "r²SCAN+rVV10 relaxation of a slab in our DFT code, 6 runs (36 to 61 atoms): 25 to 123 s each on 16 vCPUs (AMD EPYC).", "r²SCAN+rVV10 single point of a slab in our DFT code, 6 runs (36 to 61 atoms): 25 to 184 s each on 16 vCPUs (AMD EPYC).", "r²SCAN+rVV10 relaxation of a slab in our DFT code (25 atoms): 26 s on 16 vCPUs (AMD EPYC).", "r²SCAN+rVV10 single point of a slab in our DFT code (25 atoms): 69 s on 16 vCPUs (AMD EPYC)."]}